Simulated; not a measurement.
{"formula": "Al2Te2Se", "space_group": "Imm2", "property": "large polarons", "method": {"name": "r²SCAN+rVV10, by Fröhlich's model and Feynman's solution of it, from the band masses, the Born charges and the vibrations at Γ, with the response to a field in r²SCAN", "program": "dft", "known_error": "In our tests on six simple semiconductors and halides, the electrons' coupling lay within 20% of the value that follows from measurements in five (listed by Devreese, arXiv:cond-mat/0004497) and was half of it in CuCl (whose measured phonon we took from memory), and holes, edges of d or f bands and compounds of Pb, Bi or Po weren't tested."}, "notes": ["Spin–orbit coupling is left out. Where an edge is made of the levels of Te or Se, other than s levels, it can change that carrier's mass severalfold, and the other values change with the mass.", "Masses are in electron masses, at the polar phonons' energy from each band edge, and α is the Fröhlich coupling. The model leaves out short-range forces, which can trap a carrier whatever its α.", "Here k is in the reciprocal vectors of the cell that is given.", "The remaining notes are on the crystal's structure and ground state.", "The gap in r²SCAN+rVV10 is typically 20 to 30% too narrow, by our tests."], "structure": {"cell": {"a": 4.132, "b": 12.202, "c": 5.91}, "sites": [["Al", "4d", 0, 0.1529, 0], ["Te", "4d", 0, 0.3427, 0.2169], ["Se", "2a", 0, 0, 0.2362]], "relaxed_in": "r²SCAN+rVV10", "starting_structure": "a calculated one, made by putting other elements into a structure from the Materials Project or the Crystallography Open Database and relaxing it with the learned potential PET-OMat"}, "values": {"electron_frohlich_coupling": 0.565, "electron_polaron_binding_meV": 19, "electron_polaron_mass_m_e": 0.44, "hole_frohlich_coupling": 1.02, "hole_polaron_binding_meV": 37, "hole_polaron_mass_m_e": 1.3, "mean_longitudinal_polar_phonon_meV": 33}, "ground_state": {"method": "r²SCAN+rVV10", "program": "dft", "energy_above_hull_meV_per_atom": 22, "magnetic_order": "none"}, "notes_on_the_results": {"notes": ["ε∞ is 6.44 and ε₀ is 8.90, and 1/ε∞ − 1/ε₀, as a mean over directions, is 0.0422. The longitudinal polar modes that screen most lie between 7 and 51 meV. One mean stands for them only roughly.", "Electrons, at the zone-boundary point k = (0, 1, 0): the conductivity mass is 0.40, and α uses ⟨√m⟩² = 0.41. Summed over the polar modes, α is 0.56, and with a mean phonon of 33 meV the length √(ħ/2mω) is 16.7 Å. The polaron is bound by 19.0 meV, and its mass is 0.44. With the band's anisotropy, the coupling adds to the polaron's mass, to first order, as α = 0.64 would in a round band. By direction and band, the masses run from about 0.27 to 1.1 or more, so one mass stands for them only roughly. Another valley at a point near k = (0, 1, 0.29), 0.06 eV further from the gap, is left out.", "Holes, at the zone-boundary point k = (0, 1, 0): the conductivity mass is 0.99, and α uses ⟨√m⟩² = 1.6. Summed over the polar modes, α is 1.02, and with a mean phonon of 35 meV the length √(ħ/2mω) is 8.2 Å. The polaron is bound by 36.7 meV, and its mass is 1.3. With the band's anisotropy, the coupling adds to the polaron's mass, to first order, as α = 1.64 would in a round band. By direction and band, the masses run from about 0.46 to 22 or more, so one mass stands for them only roughly. At 0.51 Å⁻¹ from this edge the band is still within 0.04 eV of it, so these carriers' values are rough.", "Each band within 0.12 eV of an edge is calculated out to 0.4 Å⁻¹ from it, and interpolated smoothly between the calculated directions. The conductivity mass is from the carriers' mean squared speed in those bands, by Boltzmann's weights. Their kT is set to two fifths of the phonons' energy, so that a parabolic band's current would be carried at that energy.", "For the coupling and the range of masses, a band is taken as a parabola in each direction, which understates α and the polaron's mass where it flattens further out. Where it doesn't reach the phonons' energy, the parabola is fitted where it comes nearest to that, and is rough. In the coupling, a split-off band counts by its Boltzmann factor at 300 K, or is left out if it's over 0.04 eV away and flat in some direction. A polaron's mass is the conductivity mass times the factor that Feynman's whole solution gives for the ellipsoid that best fits its band."]}, "run_times": {"this_property": ["r²SCAN+rVV10 finite-difference Γ-point phonons with their ground state (5 atoms, 120 k-points): 47 s on 4 vCPUs (AMD EPYC 9R45).", "r²SCAN DFPT permittivity and Born charges with their ground state (5 atoms, 120 k-points, 360-point k-mesh for the density and further k-points of its own for the field's response): 64 s on 4 vCPUs (Intel Xeon 6975P-C).", "r²SCAN+rVV10 single point with band energies, 4 runs (5 atoms, 64 k-points): from 6 s (bands at 30 k-points) to 23 s (bands at 56 k-points) on 4 vCPUs, summing to 44 s.", "r²SCAN+rVV10 single point with band energies (5 atoms, 64 k-points, bands at 169 k-points): 43 s on 4 vCPUs (Intel Xeon).", "Together these used 13 vCPU-minutes."]}}